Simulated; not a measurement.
{"formula": "Zr6AlSb2", "space_group": "P-62m", "property": "electric field gradients and quadrupole couplings", "method": {"name": "r²SCAN", "program": "dft", "known_error": "In our tests on 74 crystals, 83 quadrupole couplings of various elements lay typically 10% from the measured ones, and within 25% four times in five, though small ones can be far off."}, "notes": ["The gradients are for atoms at rest. Vzz is the tensor's principal value of largest size. A coupling is the size of eQVzz/h, for the isotope's tabulated quadrupole moment Q (Stone, IAEA, INDC(NDS)-0833, 2021). A site's number counts its element's sites in the structure's order.", "Spin–orbit coupling is left out, which can move the gradients at and beside Sb. In our tests it moved some heavy elements' by next to nothing, and Bi's in Bi₂Se₃ by over half."], "caution": "Some of these results are doubtful; see the notes after them.", "structure": {"cell": {"a": 7.624, "c": 3.986}, "sites": [["Zr", "3f", 0.4017, 0, 0], ["Zr", "3g", 0.7558, 0, 0.5], ["Al", "1a", 0, 0, 0], ["Sb", "2d", "1/3", "2/3", 0.5]], "relaxed_in": "r²SCAN", "starting_structure": "a calculated one from the Alexandria database"}, "values": {"sites": {"Zr1": {"Vzz_1e21_V_per_m2": -7.53, "asymmetry": 0.44, "isotope": "91Zr", "quadrupole_coupling_size_MHz": 32.0, "highest_NQR_line_MHz": 9.29}, "Zr2": {"Vzz_1e21_V_per_m2": -2.21, "asymmetry": 0.11, "isotope": "91Zr", "quadrupole_coupling_size_MHz": 9.4, "highest_NQR_line_MHz": 2.82}, "Al": {"Vzz_1e21_V_per_m2": -1.88, "asymmetry": 0.0, "isotope": "27Al", "quadrupole_coupling_size_MHz": 6.68, "highest_NQR_line_MHz": 2.0}, "Sb": {"Vzz_1e21_V_per_m2": 3.91, "asymmetry": 0.0, "Vzz_axis": "along c", "isotope": "121Sb", "quadrupole_coupling_size_MHz": 51.3, "highest_NQR_line_MHz": 15.4}}}, "ground_state": {"method": "r²SCAN", "program": "dft", "energy_above_hull_meV_per_atom": 0, "magnetic_order": "none"}, "notes_on_the_results": {"notes": ["By Löwdin's projections, Sb's p orbital along the axis of Vzz holds 1.25 electrons, and the two across it 1.28 each on average. These counts move charge from anions to cations, so they compare only between sites with like neighbours, and to about 0.03 electron. In our tests an imbalance of under 0.2 electron followed the gradient poorly.", "At Zr1, Zr2 and Al, a coarser mesh of k-points may change the gradient by up to a quarter, or by 0.04 × 10²¹ V/m² where it is small."]}, "run_times": {"this_property": ["r²SCAN single point with electric field gradients (9 atoms, 2,541 k-points): 18 s on 16 vCPUs (AMD EPYC).", "r²SCAN single point with electric field gradients (9 atoms, 1,296 k-points): 34 s on 4 vCPUs (AMD EPYC).", "r²SCAN single point (9 atoms, 637 k-points): 32 s on 4 vCPUs (AMD EPYC).", "Together these used 9.2 vCPU-minutes."]}}